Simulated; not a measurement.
{"formula": "BaCu3Te3", "space_group": "P6_3/m", "property": "orbital make-up of the electronic states", "method": {"name": "r²SCAN+rVV10, with Löwdin's projections of the states", "program": "our DFT code", "known_error": "In our tests on 61 crystals, our DFT code and VASP agreed within 0.05 eV on a centre and 1 point on a share nine times in ten, but another choice of orbitals often changes a share by 10 to 60% of itself, and typically moves a centre by 0.1 eV, or by 0.3 for an early metal's d and 0.7 for a metal's p."}, "notes": ["Our DFT code projects the states on free atoms' orbitals, made orthogonal by Löwdin's method, and our own script averages over energy, so counts and shares are approximate.", "A shell's centre is the mean energy of the middle 80% of its filled states, over all its element's atoms, and its marks are the means around their 10% and 90% points. Its count includes its share of the bonds, so a formally empty shell has one too.", "Energies are from the Fermi level, and states are counted down to −12 eV, or −17 for Ba 5p, Te 5s and Te 5p. A shell may have gaps between its marks, so its centre is a mean and needn't be a level. Weight in a distant band can pull a mark far out, and the centre too.", "Densities of states are of both spins, and are converged to about 5%, except beside narrow peaks and in dips. Those at the Fermi level are averaged over about 0.1 eV, so beside a steep edge they take in its tail.", "The rest of the states lies in shells that aren't named, such as most elements' outer s, or in no orbital, as between the atoms. Most metals' empty p shells aren't projected on, so their neighbours' counts and shares take in part of that weight.", "The empty d shell of Ba is projected on for the shares, and not for the counts.", "The d shell of Ba is wide enough to take in part of the neighbours' states, so its weight at the Fermi level can be too high.", "These states are calculated without spin–orbit coupling, which would split Ba 5p and Te 5p."], "structure": {"cell": {"a": 9.962, "c": 4.497}, "sites": [["Ba", "2c", "1/3", "2/3", 0.25], ["Cu", "6h", 0.4191, 0.0558, 0.25], ["Te", "6h", 0.3834, 0.2986, 0.25]], "relaxed_in": "r²SCAN+rVV10", "starting_structure": "a calculated one from the Alexandria database"}, "values": {"filled_shells": {"Ba 5p": {"electrons_per_atom": 6.0, "centre_eV": -13.32, "lower_mark_eV": -13.6, "upper_mark_eV": -12.0}, "Cu 3d": {"electrons_per_atom": 9.8, "centre_eV": -2.54, "lower_mark_eV": -3.6, "upper_mark_eV": -1.4}, "Te 5s": {"electrons_per_atom": 1.8, "centre_eV": -11.26, "lower_mark_eV": -12.2, "upper_mark_eV": -8.1}, "Te 5p": {"electrons_per_atom": 4.9, "centre_eV": -2.86, "lower_mark_eV": -5.0, "upper_mark_eV": -0.5}}, "states_at_the_fermi_level_per_eV_per_atom": 0.5, "mean_states_per_eV_per_atom_in_ranges_from_the_fermi_level": {"−1.5 to 0 eV": 0.77, "−0.3 to 0 eV": 0.57, "0 to 0.3 eV": 0.37, "0 to 1.5 eV": 0.095}, "shares_at_the_fermi_level_percent": {"Te 5p": 63, "Cu 3d": 29, "Ba 5d": 4, "Te 5s": 1, "the rest": 4}, "states_at_the_fermi_level_per_eV_per_atom_of_its_element": {"Ba 5d": 0.14, "Cu 3d": 0.34, "Te 5s": 0.01, "Te 5p": 0.74}}, "ground_state": {"method": "r²SCAN+rVV10", "program": "our DFT code", "energy_above_hull_meV_per_atom": 72, "magnetic_order": "none"}, "notes_on_the_results": {"notes": ["Within 1.5 eV of the Fermi level the density of states, per eV and atom and averaged over about 0.1 eV, is highest (1.61) at −1.45 eV. It stays above half of that from −2.78 to −1.23 eV, which reaches beyond those 1.5 eV. Unaveraged, it is under 0.002, as in a gap or a very light band, from about +0.53 to +1.48 eV."]}, "run_times": {"this_property": ["Our DFT code, r²SCAN+rVV10 single point with density of states, 2 runs (14 atoms, 128 k-points, 960-point k-mesh for the density of states): 40 to 45 s each on 16 vCPUs (AMD EPYC).", "Of these, the runs added for the analysis of the shells (methods run: r²SCAN+rVV10) used 11 vCPU-minutes.", "Of these, the runs added for the analysis of the Fermi level (methods run: r²SCAN+rVV10) used 12 vCPU-minutes.", "A calculation may also rest on runs that weren't added for it."]}}